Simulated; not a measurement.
{"material": "amorphous SiO₂/largely crystalline HfO₂ with an oxide layer of Ho", "family": "dipole layers between amorphous silica and largely crystalline hafnia", "design": {"dopant": "Ho", "codopant": null, "share": 50}, "added_cations_1e14_per_cm2": {"Ho": 7.26}, "method": "Learned potentials made this structure. NEP89 quenched the two films, and PET-MAD relaxed them, and then, with every mass set to 25 u, melted the middle of the stack at 5000 K, held it at 3200 K for 4.5 ps, cooled it to 1400 K in 9 ps and then to 100 K, and relaxed it. r²SCAN in our DFT code at 500 eV (PAW, Γ point, dipole correction) then relaxed it for up to 12 steps, towards 0.12 eV/Å. Atoms tagged 0 stayed where the potentials put them, and those tagged 2 moved as one body. The undoped stacks' and crystalline oxides' values were calculated beforehand in our DFT code, with the same PAW files. A threshold shift is the vacuum step of a blank, which is the same stack with a layer of HfO₂, less this stack's. The learned potential is poor for open 4f shells, so it melted Y in place of Ho, and only the DFT relaxation tells the two apart. There Ho is trivalent, with its 4f electrons held in the core, so their levels are left out of the gap.", "check_against_measurements": "This method missed its check: for six elements, differences between mean shifts were 0.32 V off, where 0.25 was allowed and predicting no change gives 0.44. That supports a large change's direction, and not its size. The other quantities are unchecked. No measured shift was compared for Ho.", "limits": "There is no silicon channel, gate metal or fixed charge, and the layer was put at the interface by hand. The potentials have no explicit long-range electrostatics. PET-MAD's energies favour large dipoles more than r²SCAN's do, so it probably exaggerates differences between layers. The slab's free faces can set its gap. The melt's height is fixed by an assumed volume for each oxide, which the added thickness mostly repeats.", "note": "This is one small glass. Its step scatters from glass to glass by 0.6 to 1.2 V, depending on the layer, so only the mean of many is a prediction. A state's shares are as our DFT code divides it among the atoms, and another division would give other shares.", "caution": "Some of these results are doubtful; see the notes after them.", "zero_of_the_shifts": "The blank only adds HfO₂ to HfO₂, which should shift nothing, yet its vacuum step lies 0.26 ± 0.05 V from that of the stack with no layer, for an unknown cause. So the zero of these shifts is unsure by about that much, and those from the blank were mostly more negative than the measured ones.", "threshold_shift_of_all_cells_V": {"mean": -0.288, "standard_error": 0.065, "cells": 128, "mean_from_the_stack_with_no_layer": -0.023}, "r2SCAN": {"vacuum_step_hafnia_less_silica_eV": -0.353, "slab_gap_eV": 4.065, "highest_filled_state_shares": {"O": 0.95, "Si": 0.0, "Hf": 0.05, "Ho": 0.0}, "lowest_empty_state_shares": {"O": 0.64, "Si": 0.18, "Hf": 0.02, "Ho": 0.16}, "threshold_shift_V": -0.792, "largest_force_left_eV_per_angstrom": 0.168, "dopants": {"Ho": {"effective_coordination_number": 4.93, "oxygen_bond_angstrom": 2.215, "share_of_its_oxygens_on_Si": 0.46, "share_of_its_oxygens_on_Hf": 0.5}}, "Si_O_Si_bridges": 42, "oxygens_on_one_Si": 12, "O_O_bonds": 0}, "structure_from_the_learned_potentials": {"cell_angstrom": [10.5, 10.5, 29.0], "elements": "O O O O O O O O O Si O O Si Si O Si Si Si O O O O O O O Si O O O O O Si O O O O O O O O O O Si Si Si O Si O O O Si O O O Si Si O O Si Si Si O Si O Si Si O O Si O Si Si O Hf O O Hf Hf Hf O O Hf Hf O O O O Hf O O O O Hf Hf Hf Hf Hf O O O O Hf Hf O O O Hf O Hf O O O Hf Hf O O Hf O O Hf O Hf O O O Hf Hf O O O O O O Hf O O O O O O O O O O Ho O Ho O O O O O Ho O Ho O O Ho Ho O O O Ho Ho", "tags": "01101110110101000101001000100111001000011100110111111101000100000100111121112212122111121122111111222112222212221121222222121221111122122212111111111111111111111111", "positions_angstrom": [[2.528, 2.356, 7.7], [2.6, 8.31, 10.781], [9.728, 10.246, 10.724], [9.384, 2.866, 5.427], [4.296, 1.836, 12.993], [9.528, 5.337, 12.415], [10.082, 9.79, 13.369], [5.701, 1.542, 8.085], [5.323, 1.841, 10.646], [2.023, 7.076, 9.904], [9.777, 0.232, 5.697], [2.722, 5.658, 10.271], [1.121, 2.605, 8.474], [9.046, 10.242, 12.218], [4.651, 5.591, 5.157], [5.046, 5.304, 8.312], [5.757, 1.38, 6.472], [10.465, 0.091, 9.318], [10.267, 6.33, 7.513], [7.847, 9.178, 12.306], [6.161, 8.542, 7.815], [0.676, 4.146, 8.317], [7.645, 5.897, 14.759], [8.3, 8.687, 6.145], [2.06, 7.514, 8.298], [2.782, 2.344, 6.081], [3.102, 0.435, 11.07], [6.246, 7.569, 5.372], [6.214, 5.723, 7.28], [0.483, 6.909, 10.483], [1.484, 10.002, 9.152], [10.244, 5.595, 11.027], [2.756, 3.814, 5.393], [6.211, 10.37, 5.998], [7.622, 2.533, 9.719], [10.495, 1.789, 7.632], [9.468, 9.701, 8.151], [2.093, 6.323, 5.988], [4.251, 1.66, 5.859], [4.167, 9.412, 9.132], [0.553, 1.738, 9.801], [6.957, 6.655, 12.275], [6.706, 8.83, 6.318], [8.045, 3.649, 6.014], [2.85, 9.726, 10.013], [5.308, 8.77, 12.822], [3.29, 5.213, 5.976], [7.256, 3.929, 12.769], [3.06, 3.136, 11.028], [4.786, 6.711, 9.118], [3.906, 1.809, 11.424], [5.5, 4.029, 9.186], [6.298, 8.402, 10.405], [1.86, 9.475, 14.672], [1.117, 7.121, 7.027], [6.556, 8.217, 11.998], [1.428, 1.684, 5.432], [7.371, 4.934, 5.185], [9.78, 4.975, 8.279], [2.31, 4.531, 11.384], [6.162, 5.963, 5.674], [6.855, 2.518, 6.037], [9.676, 9.382, 6.581], [8.59, 4.231, 7.454], [10.389, 1.69, 6.001], [5.336, 8.252, 9.14], [3.717, 4.89, 7.506], [0.492, 8.458, 6.335], [6.836, 5.441, 13.387], [9.203, 5.149, 9.806], [6.071, 2.502, 9.346], [0.318, 9.968, 14.824], [3.551, 9.166, 23.843], [3.606, 4.639, 18.126], [6.851, 8.225, 16.577], [5.166, 5.986, 17.986], [1.802, 2.765, 23.412], [1.802, 8.014, 23.41], [0.162, 4.552, 18.352], [7.054, 6.725, 23.779], [1.787, 5.872, 18.11], [3.551, 5.35, 22.312], [5.302, 8.013, 23.411], [1.217, 0.748, 17.877], [0.106, 0.995, 15.26], [10.278, 2.894, 19.48], [9.09, 5.775, 17.954], [0.055, 0.1, 22.312], [6.849, 8.156, 19.55], [5.715, 0.395, 15.056], [0.05, 3.916, 23.836], [5.3, 9.48, 22.023], [1.648, 1.673, 19.604], [5.471, 1.597, 19.684], [5.312, 6.868, 19.775], [0.02, 9.581, 18.442], [5.093, 1.711, 16.499], [7.106, 5.727, 20.244], [0.053, 6.726, 23.779], [3.553, 1.476, 23.785], [1.802, 4.229, 22.021], [7.168, 9.474, 18.121], [1.28, 2.191, 16.283], [8.804, 9.484, 22.019], [1.804, 1.503, 21.831], [8.805, 6.755, 21.825], [8.802, 2.763, 23.405], [0.053, 9.167, 23.836], [8.666, 1.656, 19.729], [7.049, 3.914, 23.832], [5.298, 1.501, 21.825], [7.053, 1.474, 23.776], [8.777, 6.863, 19.697], [1.879, 7.209, 19.709], [5.302, 6.752, 21.827], [10.415, 3.715, 16.495], [5.3, 2.764, 23.406], [8.801, 4.232, 22.018], [8.807, 1.504, 21.823], [0.051, 5.349, 22.31], [1.804, 6.751, 21.827], [7.052, 0.098, 22.31], [10.253, 9.036, 16.056], [3.552, 3.917, 23.838], [0.068, 8.172, 19.988], [7.051, 5.349, 22.31], [3.552, 0.099, 22.316], [0.003, 5.601, 20.166], [5.691, 0.418, 17.982], [1.992, 3.237, 18.234], [3.586, 5.396, 20.098], [3.494, 0.965, 20.041], [1.805, 9.478, 22.019], [8.803, 8.016, 23.407], [7.034, 0.272, 20.205], [3.552, 6.724, 23.782], [0.052, 1.475, 23.782], [5.299, 4.23, 22.016], [3.683, 8.022, 19.849], [7.052, 9.165, 23.836], [3.56, 5.059, 16.148], [0.101, 0.352, 20.158], [8.931, 8.31, 18.157], [0.719, 4.246, 11.022], [4.051, 9.702, 14.236], [5.807, 3.036, 15.231], [0.114, 4.678, 14.367], [3.27, 1.746, 15.897], [2.391, 5.035, 12.882], [8.738, 0.362, 18.154], [3.979, 8.006, 15.51], [1.608, 3.206, 14.562], [1.943, 7.622, 16.137], [8.475, 1.271, 12.497], [8.771, 3.145, 11.315], [1.682, 8.512, 18.065], [0.302, 6.461, 15.337], [5.45, 6.527, 15.856], [6.472, 1.823, 13.592], [4.72, 2.915, 18.208], [5.282, 5.395, 13.859], [7.107, 2.771, 19.534], [3.692, 3.847, 14.348], [8.859, 7.208, 16.186]]}, "structure_after_r2SCAN": {"cell_angstrom": [10.5, 10.5, 29.0], "elements": "O O O O O O O O O Si O O Si Si O Si Si Si O O O O O O O Si O O O O O Si O O O O O O O O O O Si Si Si O Si O O O Si O O O Si Si O O Si Si Si O Si O Si Si O O Si O Si Si O Hf O O Hf Hf Hf O O Hf Hf O O O O Hf O O O O Hf Hf Hf Hf Hf O O O O Hf Hf O O O Hf O Hf O O O Hf Hf O O Hf O O Hf O Hf O O O Hf Hf O O O O O O Hf O O O O O O O O O O Ho O Ho O O O O O Ho O Ho O O Ho Ho O O O Ho Ho", "tags": "01101110110101000101001000100111001000011100110111111101000100000100111121112212122111121122111111222112222212221121222222121221111122122212111111111111111111111111", "positions_angstrom": [[2.528, 2.356, 7.7], [2.633, 8.246, 10.763], [9.595, 10.275, 10.68], [9.384, 2.866, 5.427], [4.124, 2.061, 12.834], [9.523, 5.273, 12.398], [10.002, 9.724, 13.242], [5.701, 1.542, 8.085], [5.355, 1.825, 10.65], [2.016, 7.04, 9.875], [9.777, 0.232, 5.697], [2.668, 5.574, 9.988], [1.121, 2.605, 8.474], [8.93, 10.27, 12.178], [4.651, 5.591, 5.157], [5.046, 5.304, 8.312], [5.757, 1.38, 6.472], [10.424, 0.096, 9.331], [10.267, 6.33, 7.513], [7.673, 9.28, 12.297], [6.161, 8.542, 7.815], [0.676, 4.146, 8.317], [7.818, 5.859, 14.666], [8.3, 8.687, 6.145], [2.06, 7.514, 8.298], [2.782, 2.344, 6.081], [3.152, 0.364, 11.055], [6.246, 7.569, 5.372], [6.214, 5.723, 7.28], [0.51, 6.884, 10.526], [1.436, 9.974, 9.206], [10.286, 5.554, 11.048], [2.756, 3.814, 5.393], [6.211, 10.37, 5.998], [7.646, 2.55, 9.722], [10.495, 1.789, 7.632], [9.468, 9.701, 8.151], [2.093, 6.323, 5.988], [4.251, 1.66, 5.859], [4.115, 9.38, 9.063], [0.498, 1.729, 9.792], [7.023, 6.67, 12.23], [6.706, 8.83, 6.318], [8.045, 3.649, 6.014], [2.831, 9.672, 9.998], [5.192, 8.59, 12.8], [3.29, 5.213, 5.976], [7.268, 3.945, 12.707], [2.963, 2.98, 10.557], [4.794, 6.704, 9.117], [3.848, 1.82, 11.275], [5.505, 4.023, 9.177], [6.248, 8.426, 10.391], [1.781, 9.229, 14.498], [1.117, 7.121, 7.027], [6.493, 8.194, 11.977], [1.428, 1.684, 5.432], [7.371, 4.934, 5.185], [9.78, 4.975, 8.279], [2.414, 4.418, 11.106], [6.162, 5.963, 5.674], [6.855, 2.518, 6.037], [9.676, 9.382, 6.581], [8.59, 4.231, 7.454], [10.389, 1.69, 6.001], [5.309, 8.251, 9.122], [3.717, 4.89, 7.506], [0.492, 8.458, 6.335], [6.889, 5.456, 13.345], [9.244, 5.122, 9.814], [6.1, 2.503, 9.346], [0.331, 9.938, 14.642], [3.496, 9.293, 23.645], [3.562, 4.752, 17.967], [6.827, 8.361, 16.397], [5.175, 6.032, 17.823], [1.747, 2.892, 23.214], [1.748, 8.141, 23.212], [0.092, 4.646, 18.224], [6.999, 6.852, 23.581], [1.725, 5.951, 17.944], [3.496, 5.477, 22.114], [5.248, 8.14, 23.213], [1.16, 0.88, 17.662], [0.403, 1.034, 14.856], [10.246, 3.016, 19.389], [9.066, 5.932, 17.775], [0.001, 0.228, 22.114], [6.767, 8.281, 19.362], [5.497, 0.474, 14.802], [-0.005, 4.043, 23.638], [5.246, 9.608, 21.825], [1.589, 1.787, 19.411], [5.416, 1.713, 19.474], [5.26, 6.978, 19.585], [-0.014, 9.702, 18.214], [4.993, 1.787, 16.283], [7.062, 5.852, 20.045], [-0.002, 6.853, 23.581], [3.499, 1.603, 23.587], [1.748, 4.357, 21.823], [7.121, 9.624, 17.961], [1.202, 2.334, 16.082], [8.75, 9.612, 21.821], [1.75, 1.63, 21.633], [8.751, 6.882, 21.627], [8.747, 2.89, 23.207], [-0.002, 9.295, 23.639], [8.619, 1.779, 19.536], [6.995, 4.041, 23.634], [5.244, 1.628, 21.627], [6.999, 1.602, 23.578], [8.708, 6.997, 19.516], [1.794, 7.329, 19.514], [5.247, 6.88, 21.629], [10.123, 3.611, 16.503], [5.246, 2.891, 23.208], [8.747, 4.36, 21.82], [8.753, 1.632, 21.625], [-0.003, 5.476, 22.112], [1.75, 6.879, 21.629], [6.998, 0.225, 22.112], [10.086, 9.261, 15.924], [3.498, 4.044, 23.64], [0.027, 8.316, 19.8], [6.997, 5.477, 22.112], [3.498, 0.226, 22.118], [-0.05, 5.732, 19.983], [5.63, 0.532, 17.769], [1.921, 3.369, 18.053], [3.549, 5.481, 19.901], [3.439, 1.08, 19.839], [1.75, 9.605, 21.821], [8.749, 8.143, 23.209], [6.983, 0.385, 19.987], [3.497, 6.852, 23.584], [-0.002, 1.602, 23.584], [5.245, 4.358, 21.818], [3.61, 8.112, 19.6], [6.998, 9.293, 23.638], [3.454, 5.377, 16.006], [0.058, 0.467, 19.948], [8.861, 8.46, 18.019], [0.776, 4.229, 11.057], [3.934, 9.623, 14.1], [5.77, 3.085, 15.06], [-0.46, 4.731, 14.56], [3.181, 2.049, 15.666], [2.962, 4.881, 12.48], [8.686, 0.508, 17.948], [3.995, 8.128, 15.524], [1.41, 3.687, 14.558], [2.024, 7.385, 16.039], [8.398, 1.305, 12.48], [8.816, 3.13, 11.325], [1.573, 8.543, 17.792], [0.192, 6.514, 15.274], [5.462, 6.672, 15.77], [6.292, 1.905, 13.369], [4.639, 3.012, 17.993], [5.371, 5.481, 13.892], [7.052, 2.88, 19.329], [3.611, 3.997, 14.284], [8.841, 7.421, 16.076]]}, "notes_on_the_results": {"known_limit": "Where our DFT code holds a lanthanide's 4f shell in the core, it uses pslibrary's PAW files with an added f projector. That projector was set by agreement with VASP, so a repeat in VASP isn't wholly independent. "}, "run_times": ["melt and quench of 2 cells with the learned potential PET-MAD, 64 runs (164 atoms): 2,412 to 5,199 s each on 4 vCPUs (AMD EPYC, Intel Xeon).", "r²SCAN relaxation in our DFT code, 128 runs (164 atoms): 117 to 1,041 s each on 16 vCPUs (AMD EPYC, Intel Xeon).", "HSE06 single point in our DFT code, 4 runs (164 atoms): 493 to 879 s each on 16 vCPUs (AMD EPYC, Intel Xeon)."]}